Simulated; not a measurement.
{"formula": "Ba3Ag9Au2", "space_group": "Immm", "property": "relaxed structure and formation energy", "method": {"name": "r²SCAN", "program": "dft", "known_error": "On alloys and other crystals with few anions or none in our tests, it missed measured formation enthalpies by 0.05 eV per atom and volumes by 1.5% on average. Its competing phases and elements may have used any of our builds. Put on one zero, their energies agreed within 0.13 meV per atom in nine of ten, but about one magnetic run in fifty ended in another state."}, "notes": ["A learned potential took the relaxation's first steps, and DFT finished it. No distortion of lower symmetry was looked for, except any that an order of spins or orbitals brings, so the crystal may be unstable against one.", "The values with spin–orbit coupling rest on a further run, with no atom moved. All the others leave it out.", "The hull is built from a list of measured and predicted phases of these elements, in the same method. Most of those were relaxed by a learned potential and then loosely by DFT, which in a few left the potential's cell as it was.", "In our tests the cohesive energies of 22 transition metals missed by 0.4 eV per atom on average, and a compound carries its elements' errors in proportion.", "The states at the Fermi level are averaged over about 0.1 eV.", "A label such as Ba1 counts that element's sites, in the structure's order.", "The formation energy is relative to bcc Ba, fcc Ag and fcc Au.", "Our list of phases has no other structure of this formula, so none was compared."], "structure": {"cell": {"a": 4.767, "b": 10.143, "c": 14}, "sites": [["Ba", "2a", 0, 0, 0], ["Ba", "4i", 0, 0, 0.3178], ["Ag", "2d", 0.5, 0, 0.5], ["Ag", "8l", 0, 0.2763, 0.1197], ["Ag", "8l", 0, 0.3542, 0.319], ["Au", "4h", 0, 0.2282, 0.5]], "relaxed_in": "r²SCAN", "before_relaxation": {"source": "a calculated one from the Alexandria database", "space_group": "Immm", "cell": {"a": 4.824, "b": 10.209, "c": 14.24}, "sites": [["Ba", "2a", 0, 0, 0], ["Ba", "4i", 0, 0, 0.3182], ["Ag", "2d", 0.5, 0, 0.5], ["Ag", "8l", 0, 0.2762, 0.1198], ["Ag", "8l", 0, 0.3538, 0.3188], ["Au", "4h", 0, 0.2292, 0.5]]}}, "values": {"formation_energy_eV_per_atom": -0.259, "energy_above_hull_meV_per_atom": 61, "cohesive_energy_eV_per_atom": 3.03, "band_gap_eV": 0.0, "states_at_fermi_level_per_eV_per_atom": 0.32, "unenhanced_sommerfeld_coefficient_mJ_per_K2_per_mol_of_atoms": 0.75, "density_g_per_cm3": 8.72, "volume_Å3_per_atom": 24.18, "magnetic_order": "none", "formation_energy_with_spin_orbit_eV_per_atom": -0.256, "band_gap_with_spin_orbit_eV": 0.0, "states_at_fermi_level_with_spin_orbit_per_eV_per_atom": 0.32, "dimensions_of_bonding": 3, "is_polar": false, "nearest_neighbours_Å": {"Ag–Ag": 2.82, "Ag–Au": 2.84, "Ba–Ag": 3.27}, "neighbours": {"Ba1": "12 Ag (4 at 3.27 and 8 at 3.78 Å) and 4 Au at 3.64 Å", "Ba2": "14 Ag at 3.40 to 3.94 Å and 2 Au at 3.44 Å", "Ag1": "4 Ag at 2.82 Å, 4 Au at 3.32 Å and 4 Ba at 3.49 Å [distorted cuboctahedron]", "Ag2": "5 Ag (4 at 2.82 to 2.90 and 1 at 3.35 Å), 2 Au at 2.91 Å and 4 Ba (1 at 3.27, 2 at 3.41 and 1 at 3.94 Å)", "Ag3": "1 Au at 2.84 Å, 4 Ag (2 at 2.86, 1 at 2.90 and 1 at 2.96 Å) and 5 Ba (2 at 3.40, 1 at 3.59 and 2 at 3.78 Å) [2 more Ag at 3.73 Å]", "Au": "8 Ag (2 at 2.84, 4 at 2.91 and 2 at 3.32 Å) and 4 Ba (2 at 3.44 and 2 at 3.64 Å)"}, "lowest_mixture_of_other_formulas": [{"formula": "BaAgAu", "space_group": "P-6m2", "share_of_atoms": 0.429, "formation_energy_eV_per_atom": -0.58, "structure_is_from": "OQMD"}, {"formula": "BaAg5", "space_group": "P6/mmm", "share_of_atoms": 0.321, "formation_energy_eV_per_atom": -0.164, "structure_is_from": "the Materials Project"}, {"formula": "BaAg13", "space_group": "Fm-3c", "share_of_atoms": 0.25, "formation_energy_eV_per_atom": -0.075, "structure_is_by_analogy": true}], "energy_above_that_mixture_meV_per_atom": 61}, "notes_on_the_results": {"notes": ["No lower state came from starting with parallel spins."]}, "run_times": {"relaxation_and_ground_state": ["The learned potential PET-MAD, first guess at the structure, which DFT may not use (14 atoms): 13 s on 4 vCPUs (Intel Xeon).", "r²SCAN single point, 4 runs (14 atoms): from 29 s (96 k-points, light settings) to 50 s (96 k-points, spin-polarised, light settings) on 4 vCPUs (Intel Xeon), summing to 2.8 min.", "r²SCAN single point (14 atoms, 288 k-points): 27 s on 16 vCPUs (Intel Xeon).", "r²SCAN relaxation, 2 runs (14 atoms): 28 s (288 k-points, 4 steps) and 40 s (135 k-points, 5 steps) on 16 vCPUs (Intel Xeon).", "r²SCAN single point with band energies (14 atoms, 135 k-points, bands at 148 k-points): 21 s on 16 vCPUs (Intel Xeon).", "r²SCAN single point with density of states (14 atoms, 81 k-points, 648-point k-mesh for the density of states): 23 s on 16 vCPUs (Intel Xeon).", "r²SCAN+SOC single point with density of states (14 atoms, 81 k-points, 648-point k-mesh for the density of states): 97 s on 16 vCPUs (Intel Xeon).", "Together these used 75 vCPU-minutes."]}}